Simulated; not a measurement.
{"formula": "Pr2Te4O11", "space_group": "C2/c", "property": "the band gap in LAK, TASK, mTASK or HLE17, semilocal stand-ins for a hybrid", "method": {"name": "a meta-GGA made for gaps, starting from the crystal as relaxed in r²SCAN", "program": "VASP 6.6.1", "settings": {"functional": "TASK"}, "run_in": "TASK", "in_general": "Each meta-GGA is self-consistent on the ground state's structure and magnetic order, without spin–orbit coupling. Against measured gaps, our mean signed errors for s–p semiconductors and for insulators over 4.5 eV were: TASK +0.1 and −0.5 eV, mTASK +0.4 and +0.5, LAK −0.2 and −2.4, HLE17 −0.3 and −1.7, and r²SCAN −0.6 and −2.5. All were low for oxides with empty d shells, and TASK averaged −0.7 in oxides and fluorides. VASP gives the levels, and our own scripts find the band edges. Any check in GPAW calls Libxc through a wrapper of our own for LAK and HLE17, and makes some of its PAW files afresh.", "caveats": ["Our PAW files hold the 4f electrons of Pr in the core, as those of a trivalent ion, so its 4f moments and levels are left out unless a method treats that shell by name."]}, "values": {"band_gap_in_TASK_in_eV": 4.56, "excess_of_the_least_direct_gap_over_the_band_gap_in_TASK_in_eV": 0.19}, "structure": {"cell": {"a": 12.756, "b": 5.283, "c": 16.475, "beta": 105.44}, "sites": [["Pr", "8f", 0.1178, 0.2449, 0.0375], ["Te", "8f", 0.1184, 0.2261, 0.7011], ["Te", "8f", 0.1319, 0.2205, 0.3727], ["O", "4e", 0, 0.6522, 0.25], ["O", "8f", 0.0255, 0.0953, 0.6008], ["O", "8f", 0.0734, 0.3765, 0.4531], ["O", "8f", 0.1456, 0.45, 0.1716], ["O", "8f", 0.2073, 0.0389, 0.9421], ["O", "8f", 0.2515, 0.4312, 0.3727]], "relaxed_in": "r²SCAN", "starting_structure": "a measured one from the Crystallography Open Database"}, "notes_on_the_results": {"notes": ["Band gap in TASK, by VASP, on the structure that r²SCAN gave: 4.56 eV, indirect, from Γ to a point near k = (0, 0.56, 0). The least direct gap is 4.75 eV, at a point near k = (1, 0.34, 0). Here k is in the reciprocal axes of the conventional cell.", "Band gap in r²SCAN itself, by our DFT code in the ground state: 3.84 eV, indirect, from Γ to a point near k = (0, 0.57, 0)."]}, "run_times": {"this_calculation": ["VASP, TASK ground state and band-edge search (34 atoms, 25 k-points): 23 min on 16 vCPUs (AMD EPYC)."]}}